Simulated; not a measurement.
{"material": "Hf0.5Zr0.5O2 with Sc on 6.25% of the cation sites and compensating vacancies on 1.56% of the O sites, as a (001) film at -3% biaxial strain", "wanted": "its permittivity, stiffness and piezoelectric constants", "series": ["Hf0.5Zr0.5O2 with 2 X on cation sites and 1 anion vacancy, in a cell of 32 formula units, as a (001) film at -3% strain: the element X changes", "Hf0.5Zr0.5O2 with 2 Sc on cation sites and 1 anion vacancy, in a cell of 32 formula units, as a (001) film: the strain changes", "Fluorite oxides with 2 Sc on cation sites and 1 anion vacancy, in a cell of 32 formula units, as a (001) film at -3% strain: the host changes"], "method": "Plane-wave PAW DFT in our DFT code, at 0 K, in a neutral periodic cell of 32 formula units, Hf15Zr15Sc2O63, with a smooth cutoff centred at 570 eV (510 in HSE06). Structures were searched with the learned potential PET-MAD, and relaxed on the forces of r²SCAN+rVV10. The cations are in one fixed quasi-random arrangement. Vacancies and guest anions are on the lowest sites that a search of each stress-free phase found. The search for the tetragonal phase leans against forms in which Hf and Zr lose their eighth bond, so such a form can lie lower. The film is a bulk cell with no surfaces, whose plane is held at this strain from the same composition's stress-free polar phase (positive is tensile). It can stretch and shear out of that plane. The other phases are clamped to that plane, each in the lowest of the orientations that fit it best. One that wasn't found may last in an orientation that fits less well. Values in r²SCAN, PBEsol and LDA are each relaxed again in that functional, on its own lattice. Gaps are between the last filled and the first empty level on four k-points that include Γ, after a search for lower electronic states, and HSE06's are on the r²SCAN+rVV10 structures. Optical permittivities and Born charges are by perturbation theory, on k-points that our DFT code refines. The ions' harmonic response, the stiffness and the Berry phases are by finite differences on the k-point (¼, ¼, ¼).", "definitions": "Permittivities are relative and at fixed strain, stiffnesses are at fixed field, and piezoelectric constants are the proper ones. All are those of one domain, with no part from moving walls, hopping defects or a change of phase. Axes 1, 2 and 3 are x, y and z, which lie along or near each cell's a, b and c. In the polar phase a is the long axis, and c points along the polarisation as counted from the fluorite structure. The tetragonal phase has a cell like the fluorite's, and its fourfold axis is that of its largest shift, which is usually a. d33f is along the normal of the film, with the plane across it clamped. A mean is a third of the trace. Stiffnesses are the slopes of the stress in the strained state, and C13 is that of σ3. The effective polar frequency is that at which one vibration with all the Born charges' strength would give the ions' part of the permittivity. The shifts are means along axis 3, for a field or a strain along it, and linearity is tested only there. Coordinations are Hoppe's effective ones.", "known_errors": ["Mean errors of r²SCAN+rVV10 against measurements at room temperature, with marks that were set beforehand: monoclinic and polar fluorites' static permittivity, 17% on 4 values (mark 25%); bulk yttria-stabilised zirconia's static permittivity, 21% on 4 values (mark 20%) and 44% on 1 change with doping, which misses; doped tetragonal and cubic films' static permittivity, 41% on 6 values (mark 25%), which misses; yttria-stabilised zirconia's optical permittivity, 9% on 1 value (mark 10%).", "For HfO2 and its alloys alone, the sizes were off by these amounts: static permittivity −31 to +145% (8 values).", "For ZrO2 and its alloys alone, the sizes were off by these amounts: static permittivity −11 to +27% (6 values); optical permittivity +9% (1 value).", "Laboratories differ by up to about half on these permittivities. Stiffnesses, piezoelectric constants, strained films and uncompensated vacancies weren't checked against measurements.", "Against denser k-meshes, in one or two doped cells, the semilocal permittivities, stiffnesses and e33 moved by 0.2% at most, and the shears' e by under 2%, but the one k-point splits tetragonal HfO2's two equal principal values by up to 6%.", "In 16 polar cells VASP, along our DFT code's patterns of shifts, differed on average by 2.9% in the ions' part of ε33, 3.7% in e33 and 0.6% in C33.", "In 3 doped hafnias, the standard deviation between two or three quasi-random arrangements was 0 to 2% in the monoclinic phase's mean static permittivity, 1 to 5% in the polar one's, 18 to 39% in the tetragonal one's and 7 to 43% in e33.", "In 5 doped zirconias, the standard deviation between two or three quasi-random arrangements was 0 to 1% in the monoclinic phase's mean static permittivity, 1 to 10% in the polar one's, 2 to 7% in the tetragonal one's and 3 to 32% in e33."], "doubts": ["Some of these results are doubtful; see the notes after them."], "phases": {"polar orthorhombic (Pca2₁)": {"mean_static_permittivity": {"r²SCAN+rVV10": 21.0, "r²SCAN": 21.4, "PBEsol": 22.2, "LDA": 21.5}, "static_permittivity_normal_to_the_film": {"r²SCAN+rVV10": 24.0, "r²SCAN": 24.2, "PBEsol": 24.8, "LDA": 24.2}, "static_permittivity_11_22_33": {"r²SCAN+rVV10": [18.1, 21.1, 24.0], "r²SCAN": [18.4, 21.5, 24.2], "PBEsol": [19.1, 22.6, 24.8], "LDA": [18.3, 21.9, 24.2]}, "mean_optical_permittivity": {"r²SCAN+rVV10": 4.87, "r²SCAN": 4.85, "PBEsol": 5.3, "LDA": 5.31}, "e33_C_per_m2": {"r²SCAN+rVV10": -0.34, "r²SCAN": -0.15, "PBEsol": -0.28, "LDA": -0.49}, "e31_C_per_m2": {"r²SCAN+rVV10": -0.3, "r²SCAN": -0.41, "PBEsol": -0.28, "LDA": 0.0}, "e32_C_per_m2": {"r²SCAN+rVV10": -1.79, "r²SCAN": -1.69, "PBEsol": -1.69, "LDA": -1.76}, "e15_C_per_m2": {"r²SCAN+rVV10": 0.07, "r²SCAN": 0.05, "PBEsol": 0.08, "LDA": 0.14}, "e24_C_per_m2": {"r²SCAN+rVV10": 0.89, "r²SCAN": 0.88, "PBEsol": 0.93, "LDA": 1.0}, "d33f_pm_per_V": {"r²SCAN+rVV10": -0.79, "r²SCAN": -0.34, "PBEsol": -0.68, "LDA": -1.1}, "C11_C22_C33_GPa": {"r²SCAN+rVV10": [465, 401, 439], "r²SCAN": [457, 404, 438], "PBEsol": [446, 386, 423], "LDA": [466, 404, 445]}, "C23_C13_C12_GPa": {"r²SCAN+rVV10": [165, 149, 225], "r²SCAN": [164, 144, 217], "PBEsol": [161, 148, 217], "LDA": [171, 161, 238]}, "C44_C55_C66_GPa": {"r²SCAN+rVV10": [89, 101, 146], "r²SCAN": [89, 98, 143], "PBEsol": [82, 95, 138], "LDA": [84, 101, 144]}, "gap_eV": {"r²SCAN+rVV10": 3.86, "r²SCAN": 3.94, "PBEsol": 3.45, "LDA": 3.41, "HSE06": 5.01}, "lattice_constants_A": {"r²SCAN+rVV10": [5.084, 4.889, 5.179], "r²SCAN": [5.099, 4.899, 5.191], "PBEsol": [5.076, 4.883, 5.174], "LDA": [5.031, 4.846, 5.136]}, "what_explains_them_in_r²SCAN+rVV10": {"angles_deg": [89.8, 89.8, 90.0], "volume_per_cation_site_A3": 32.18, "density_g_per_cm3": 8.294, "by_element": {"Sc": {"coordination": 6.2, "bond_A": 2.109, "bader_charge_e": 2.1, "mean_born_charge_e": 3.93, "shift_against_O_pm_per_MV_per_cm": 0.94, "shift_against_O_pm_per_percent_of_strain": -0.6}, "Hf": {"coordination": 6.7, "bond_A": 2.105, "bader_charge_e": 2.72, "mean_born_charge_e": 5.22, "shift_against_O_pm_per_MV_per_cm": 0.73, "shift_against_O_pm_per_percent_of_strain": -0.53}, "Zr": {"coordination": 6.7, "bond_A": 2.118, "bader_charge_e": 2.68, "mean_born_charge_e": 5.32, "shift_against_O_pm_per_MV_per_cm": 0.79, "shift_against_O_pm_per_percent_of_strain": -0.52}, "O": {"coordination": 3.4, "bond_A": 2.109, "bader_charge_e": -1.35, "mean_born_charge_e": -2.63}}, "mean_stress_in_the_plane_GPa": -15.3, "anions'_mean_polar_shift_A": 0.291, "vacancies'_and_guest_anions'_sites": [{"what": "anion vacancy", "bonded_sites": ["Hf", "Sc", "Zr"], "nearest_dopant_A": 2.0}], "effective_polar_frequency_per_cm": 331, "ions'_part_of_the_permittivity_33": {"linear": 19.1, "between fields of ±1 MV/cm": 19.1}, "with_the_ions_clamped": {"e33_C_per_m2": 0.67, "C33_GPa": 462}, "ions'_part_of_e33_C_per_m2": {"linear": -1.01, "between strains of ±0.5%": -1.01}}}, "tetragonal (P4₂/nmc)": {"orientation": "It has its fourfold axis along the film's normal.", "mean_static_permittivity": {"r²SCAN+rVV10": 40.5, "r²SCAN": 48.6, "PBEsol": 43.3, "LDA": 34.8}, "static_permittivity_normal_to_the_film": {"r²SCAN+rVV10": 18.3, "r²SCAN": 18.3, "PBEsol": 19.7, "LDA": 19.9}, "static_permittivity's_principal_values": {"r²SCAN+rVV10": [18.3, 45.6, 57.5], "r²SCAN": [18.3, 54.2, 73.5], "PBEsol": [19.7, 48.6, 61.6], "LDA": [19.9, 38.6, 45.9]}, "mean_optical_permittivity": {"r²SCAN+rVV10": 4.91, "r²SCAN": 4.88, "PBEsol": 5.36, "LDA": 5.38}, "gap_eV": {"r²SCAN+rVV10": 4.37, "r²SCAN": 4.4, "PBEsol": 3.92, "LDA": 3.93, "HSE06": 5.52}, "lattice_constants_A": {"r²SCAN+rVV10": [5.084, 4.889, 5.208], "r²SCAN": [5.099, 4.899, 5.233], "PBEsol": [5.076, 4.883, 5.194], "LDA": [5.031, 4.846, 5.129]}, "share_of_Hf_and_Zr_with_eight_bonds_of_those_that_vacancies_allow": {"r²SCAN+rVV10": 1.0, "r²SCAN": 1.0, "PBEsol": 1.0, "LDA": 1.0}, "what_explains_them_in_r²SCAN+rVV10": {"volume_per_cation_site_A3": 32.36, "density_g_per_cm3": 8.249, "by_element": {"Sc": {"coordination": 6.4, "bond_A": 2.136, "bader_charge_e": 2.12, "mean_born_charge_e": 3.97, "shift_against_O_pm_per_MV_per_cm": 0.55}, "Hf": {"coordination": 6.6, "bond_A": 2.121, "bader_charge_e": 2.73, "mean_born_charge_e": 5.29, "shift_against_O_pm_per_MV_per_cm": 0.5}, "Zr": {"coordination": 6.8, "bond_A": 2.143, "bader_charge_e": 2.69, "mean_born_charge_e": 5.4, "shift_against_O_pm_per_MV_per_cm": 0.48}, "O": {"coordination": 3.4, "bond_A": 2.132, "bader_charge_e": -1.36, "mean_born_charge_e": -2.67}}, "mean_stress_in_the_plane_GPa": -9.2, "anions'_mean_tetragonal_shift_along_a_b_c_A": [0.01, 0.0, 0.24], "vacancies'_and_guest_anions'_sites": [{"what": "anion vacancy", "bonded_sites": ["Hf", "Hf", "Sc", "Zr"], "nearest_dopant_A": 2.0}], "effective_polar_frequency_per_cm": 223, "ions'_part_of_the_permittivity_33": {"linear": 13.6, "between fields of ±1 MV/cm": 13.6}}}, "monoclinic (P2₁/c)": {"orientation": "It has its long axis (when stress-free) along the film's normal and its twofold axis in the film's plane.", "mean_static_permittivity": {"r²SCAN+rVV10": 17.1, "r²SCAN": 17.4, "PBEsol": 18.0, "LDA": 17.2}, "static_permittivity_normal_to_the_film": {"r²SCAN+rVV10": 15.1, "r²SCAN": 15.4, "PBEsol": 15.7, "LDA": 15.0}, "static_permittivity's_principal_values": {"r²SCAN+rVV10": [14.8, 17.9, 18.7], "r²SCAN": [15.0, 18.3, 19.0], "PBEsol": [15.4, 18.8, 19.7], "LDA": [14.8, 17.9, 18.9]}, "mean_optical_permittivity": {"r²SCAN+rVV10": 4.73, "r²SCAN": 4.7, "PBEsol": 5.14, "LDA": 5.15}, "gap_eV": {"r²SCAN+rVV10": 4.02, "r²SCAN": 4.08, "PBEsol": 3.59, "LDA": 3.53, "HSE06": 5.19}, "lattice_constants_A": {"r²SCAN+rVV10": [5.084, 4.889, 5.4], "r²SCAN": [5.099, 4.899, 5.43], "PBEsol": [5.076, 4.883, 5.405], "LDA": [5.031, 4.846, 5.354]}, "what_explains_them_in_r²SCAN+rVV10": {"angles_deg": [97.6, 90.0, 90.0], "volume_per_cation_site_A3": 33.25, "density_g_per_cm3": 8.027, "by_element": {"Sc": {"coordination": 6.1, "bond_A": 2.101, "bader_charge_e": 2.1, "mean_born_charge_e": 3.91, "shift_against_O_pm_per_MV_per_cm": 0.47}, "Hf": {"coordination": 6.6, "bond_A": 2.097, "bader_charge_e": 2.7, "mean_born_charge_e": 5.16, "shift_against_O_pm_per_MV_per_cm": 0.41}, "Zr": {"coordination": 6.5, "bond_A": 2.109, "bader_charge_e": 2.67, "mean_born_charge_e": 5.26, "shift_against_O_pm_per_MV_per_cm": 0.41}, "O": {"coordination": 3.4, "bond_A": 2.103, "bader_charge_e": -1.35, "mean_born_charge_e": -2.6}}, "mean_stress_in_the_plane_GPa": -14.4, "vacancies'_and_guest_anions'_sites": [{"what": "anion vacancy", "bonded_sites": ["Hf", "Sc", "Zr"], "nearest_dopant_A": 2.0}], "effective_polar_frequency_per_cm": 374, "ions'_part_of_the_permittivity_33": {"linear": 10.5, "between fields of ±1 MV/cm": 10.6}}}}, "changes": {"from": "Hf0.5Zr0.5O2 with Sc on 6.25% of the cation sites and compensating vacancies on 1.56% of the O sites, as a (001) film at 0% biaxial strain", "the polar phase's static permittivity normal to the film": {"r²SCAN+rVV10": -0.3, "r²SCAN": -0.8, "PBEsol": -0.4, "LDA": 0.5, "methods_agree_on_the_sign": "no"}, "the polar phase's e33, in C/m²": {"r²SCAN+rVV10": 0.97, "r²SCAN": 1.03, "PBEsol": 0.98, "LDA": 0.94, "methods_agree_on_the_sign": "yes"}, "the polar phase's d33 with its plane clamped, in pm/V": {"r²SCAN+rVV10": 2.57, "r²SCAN": 2.65, "PBEsol": 2.66, "LDA": 2.56, "methods_agree_on_the_sign": "yes"}, "the monoclinic phase's static permittivity normal to the film, with its long axis (when stress-free) along the film's normal and its twofold axis in the film's plane": {"r²SCAN+rVV10": -0.4, "r²SCAN": -0.5, "PBEsol": -0.5, "LDA": -0.3, "methods_agree_on_the_sign": "yes"}}, "r²SCAN+rVV10_structure_of_the_polar_phase": {"cell_A": [[10.167, 0.0, 0.0], [0.0, 9.777, 0.0], [0.039, 0.032, 10.358]], "fractional_positions": {"Sc": "0.9843 0.9935 0.9985; 0.7734 0.4727 0.7404", "Hf": "0.9821 0.9890 0.5028; 0.0181 0.7621 0.2517; 0.9832 0.4896 0.4990; 0.0177 0.2586 0.7506; 0.7339 0.7579 0.4995; 0.7335 0.2589 0.4996; 0.5002 0.7648 0.7387; 0.5160 0.7604 0.2489; 0.4867 0.4900 0.0015; 0.4847 0.4879 0.5019; 0.5192 0.2623 0.7519; 0.2667 0.9890 0.2474; 0.2305 0.7624 0.0016; 0.2297 0.7597 0.4988; 0.2322 0.2606 0.0016", "Zr": "0.0130 0.7596 0.7548; 0.9813 0.4906 0.9993; 0.0180 0.2576 0.2478; 0.7661 0.9881 0.7501; 0.7693 0.9925 0.2525; 0.7435 0.7652 0.0147; 0.7673 0.4900 0.2537; 0.7363 0.2595 0.0015; 0.4852 0.9896 0.9944; 0.4837 0.9935 0.4967; 0.5158 0.2604 0.2496; 0.2600 0.9931 0.7502; 0.2686 0.4892 0.7512; 0.2669 0.4915 0.2496; 0.2327 0.2601 0.4995", "O": "0.8661 0.8548 0.8785; 0.8770 0.8472 0.6263; 0.8722 0.8505 0.3783; 0.8816 0.8529 0.1316; 0.9051 0.5999 0.8267; 0.8148 0.5841 0.5629; 0.9379 0.5874 0.3184; 0.8140 0.5873 0.0732; 0.8755 0.3456 0.8739; 0.8813 0.3470 0.6238; 0.8706 0.3507 0.3761; 0.8811 0.3544 0.1256; 0.9374 0.0831 0.8053; 0.8108 0.0828 0.5640; 0.9378 0.0869 0.3224; 0.8159 0.0888 0.0716; 0.6212 0.8606 0.8690; 0.6266 0.8953 0.6237; 0.6197 0.8955 0.3745; 0.6306 0.9012 0.1248; 0.5708 0.6561 0.5795; 0.6858 0.6645 0.3183; 0.5694 0.6618 0.0677; 0.6254 0.4037 0.8743; 0.6297 0.3931 0.6241; 0.6200 0.3980 0.3771; 0.6304 0.3976 0.1263; 0.6817 0.1561 0.8240; 0.5636 0.1625 0.5691; 0.6856 0.1642 0.3192; 0.5628 0.1629 0.0647; 0.3640 0.8514 0.8713; 0.3741 0.8543 0.6201; 0.3689 0.8504 0.3724; 0.3822 0.8515 0.1218; 0.4483 0.5885 0.8181; 0.3195 0.5915 0.5711; 0.4378 0.5881 0.3202; 0.3173 0.5892 0.0653; 0.3740 0.3517 0.8757; 0.3812 0.3514 0.6260; 0.3712 0.3534 0.3761; 0.3798 0.3521 0.1243; 0.4398 0.0810 0.8095; 0.3119 0.0863 0.5633; 0.4375 0.0849 0.3133; 0.3166 0.0852 0.0623; 0.1181 0.8966 0.8758; 0.1269 0.8964 0.6251; 0.1204 0.9001 0.3765; 0.1323 0.8961 0.1276; 0.1810 0.6583 0.8206; 0.0653 0.6602 0.5698; 0.1863 0.6636 0.3195; 0.0635 0.6630 0.0692; 0.1205 0.3999 0.8747; 0.1304 0.3993 0.6259; 0.1201 0.3980 0.3745; 0.1313 0.4003 0.1241; 0.1892 0.1677 0.8177; 0.0638 0.1623 0.5671; 0.1897 0.1638 0.3133; 0.0669 0.1643 0.0667"}}, "notes_on_the_results": {"doubts": ["The methods disagree widely on the polar phase's e33, in C/m²: from -0.49 to -0.15."]}, "run_times": ["one phase's search with PET-MAD, and its r²SCAN+rVV10 relaxations in our DFT code, 3 runs (95 atoms): 752 to 953 s each on 4 vCPUs (AMD EPYC).", "one phase's search with PET-MAD, and its r²SCAN+rVV10 relaxations in our DFT code, 3 runs (95 atoms): 1,273 to 1,340 s each on 8 vCPUs (AMD EPYC).", "one phase's r²SCAN+rVV10 relaxations in our DFT code as a clamped film, with starts and steps from PET-MAD, 3 runs (95 atoms): 168 to 591 s each on 8 vCPUs (AMD EPYC, Intel Xeon).", "r²SCAN+rVV10 relaxations and responses to fields and strains, for 3 phases, in our DFT code (95 atoms): 3,703 s on 16 vCPUs (AMD EPYC).", "the phases relaxed again in r²SCAN, in our DFT code, with steps from PET-MAD (95 atoms): 254 s on 8 vCPUs (AMD EPYC).", "r²SCAN relaxations and responses to fields and strains, for 3 phases, in our DFT code (95 atoms): 2,088 s on 16 vCPUs (AMD EPYC).", "the phases relaxed again in PBEsol, in our DFT code, with steps from PET-MAD (95 atoms): 220 s on 8 vCPUs (AMD EPYC).", "PBEsol relaxations and responses to fields and strains, for 3 phases, in our DFT code (95 atoms): 1,129 s on 16 vCPUs (AMD EPYC).", "the phases relaxed again in LDA, in our DFT code, with steps from PET-MAD (95 atoms): 201 s on 8 vCPUs (AMD EPYC).", "LDA relaxations and responses to fields and strains, for 3 phases, in our DFT code (95 atoms): 1,278 s on 16 vCPUs (AMD EPYC).", "HSE06 single points in our DFT code, with a search for lower electronic states (95 atoms): 26 s on one H200."]}